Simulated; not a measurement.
{"formula": "SiO2", "space_group": "P2_1/c", "property": "Bader charges", "method": {"name": "r²SCAN, with Bader's analysis of the density", "program": "our DFT code", "known_error": "In our tests on over 100 crystals, our DFT code's and VASP's mean charges of an element differed by 0.01 e in the median, and by about 0.3 e at most, in perchlorates, where our DFT code's match a calculation with all the electrons."}, "notes": ["A Bader charge is not an oxidation state: in a salt it's usually smaller, and in an alloy it also counts how the atoms share the space.", "Our own script averages the atoms' charges, and gives any maximum of the density on a bond between two like atoms of a non-metal or metalloid to those atoms.", "The remaining notes are on the crystal's structure and ground state.", "A crystal with this formula and space group has been made, but this one began from another, predicted structure, and needn't have the same arrangement of atoms.", "The gap in r²SCAN is typically 20 to 30% too narrow, by our tests."], "caution": "The crystal's structure or ground state is in some doubt; see the notes after the results.", "structure": {"cell": {"a": 5.102, "b": 8.171, "c": 9.377, "beta": 119.96}, "sites": [["Si", "4e", 0.1559, 0.2502, 0.105], ["Si", "4e", 0.2126, 0.6023, 0.2521], ["O", "4e", 0.0063, 0.1174, 0.1704], ["O", "4e", 0.0789, 0.7062, 0.0839], ["O", "4e", 0.2403, 0.0873, 0.7168], ["O", "4e", 0.4582, 0.1737, 0.118]], "relaxed_in": "r²SCAN", "starting_structure": "a calculated one from the Materials Project"}, "values": {"mean_charges_e": {"Si": 3.37, "O": -1.68}, "mean_basin_volumes_Å3": {"Si": 2.7, "O": 18.5}}, "ground_state": {"method": "r²SCAN", "program": "our DFT code", "energy_above_hull_meV_per_atom": 9, "magnetic_order": "none"}, "notes_on_the_results": {"notes": ["The basins leave out 6% of the cell, where the density is under 0.001 electrons per bohr³.", "The remaining notes are on the crystal's structure and ground state.", "The crystal lies 9 meV per atom above another structure of this formula, a measured one (COD 9005017) in space group P3_221."]}, "run_times": {"this_property": ["Our DFT code, r²SCAN single point with Bader charges (24 atoms, 120 k-points): 9 s on 16 vCPUs (AMD EPYC)."]}}